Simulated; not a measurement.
{"formula": "TiPt5Zn2", "space_group": "I4/mmm", "property": "electric field gradients and quadrupole couplings", "method": {"name": "r²SCAN", "program": "dft", "known_error": "These runs use's own PAW data, which differ from the ground state's."}, "notes": ["The gradients are for atoms at rest. Vzz is the tensor's principal value of largest size. A coupling is the size of eQVzz/h, for the isotope's tabulated quadrupole moment Q (Stone, IAEA, INDC(NDS)-0833, 2021). A site's number counts its element's sites in the structure's order.", "Spin–orbit coupling is left out, which can move the gradients at and beside Pt. In our tests it moved some heavy elements' by next to nothing, and Bi's in Bi₂Se₃ by over half."], "caution": "Some of these results are doubtful; see the notes after them.", "structure": {"cell": {"a": 3.963, "c": 14.925}, "sites": [["Ti", "2a", 0, 0, 0], ["Pt", "2b", 0, 0, 0.5], ["Pt", "8g", 0, 0.5, 0.1298], ["Zn", "4e", 0, 0, 0.2527]], "relaxed_in": "r²SCAN", "starting_structure": "a calculated one from the Alexandria database"}, "values": {"sites": {"Ti": {"Vzz_1e21_V_per_m2": -1.44, "asymmetry": 0.0, "isotope": "49Ti", "quadrupole_coupling_size_MHz": 8.6, "highest_NQR_line_MHz": 1.84}, "Pt1": {"Vzz_1e21_V_per_m2": -19.2, "asymmetry": 0.0, "Vzz_axis": "along c"}, "Pt2": {"Vzz_1e21_V_per_m2": 11.5, "asymmetry": 0.8, "Vzz_axis": "along c"}, "Zn": {"Vzz_1e21_V_per_m2": -2.13, "asymmetry": 0.0, "isotope": "67Zn", "quadrupole_coupling_size_MHz": 6.27, "highest_NQR_line_MHz": 1.88}}}, "ground_state": {"method": "r²SCAN", "program": "dft", "energy_above_hull_meV_per_atom": 30, "magnetic_order": "none"}, "notes_on_the_results": {"notes": ["By Löwdin's projections in the DFT code, Pt1's d orbitals hold 9.03 electrons, and dxy + dx²−y² − (dxz + dyz)/2 − dz² is −0.05, with z along the axis of Vzz; Pt2's d orbitals hold 9.13 electrons, and dxy + dx²−y² − (dxz + dyz)/2 − dz² is −0.06, with z along the axis of Vzz. These counts move charge from anions to cations, so they compare only between sites with like neighbours, and to about 0.03 electron. A positive imbalance makes Vzz more positive, but uneven p orbitals, which aren't counted, often outweigh it.", "The gradient at Pt1 and Pt2 is what is left of large parts that cancel.", "At Ti and Zn, a coarser mesh of k-points may change the gradient by up to a quarter, or by 0.04 × 10²¹ V/m² where it is small.", "We haven't compared a gradient at Pt1 and Pt2 with measurement, so the known error doesn't cover it."]}, "run_times": {"this_property": ["r²SCAN single point with electric field gradients (8 atoms, 3,456 k-points): 44 s on 4 vCPUs (Intel Xeon).", "r²SCAN single point with electric field gradients on a coarser k-mesh as a check (8 atoms, 1,728 k-points): 44 s on 4 vCPUs (Intel Xeon).", "r²SCAN single point (8 atoms, 800 k-points): 27 s on 4 vCPUs (AMD EPYC).", "Together these used 7.7 vCPU-minutes."]}}